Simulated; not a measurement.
{"material": "amorphous Ti₀.₉Sn₀.₁O₂ on GaN", "family": "amorphous insulators on GaN and silicon carbide", "design": {"channel": "GaN", "host": "Ti", "guest": "Sn", "share": 0.1, "nitrogen": 0}, "what": "one periodic stack of amorphous Ti₀.₉Sn₀.₁O₂ and GaN(0001), with two interfaces", "formula": "Ga120Sn4Ti33H18N120O83", "method": "Quenched from the melt with the learned potential PET-MAD, and partly relaxed in r²SCAN with the channel's inner planes held. The barriers use this stack's line-up, HSE06 edges for the channel, and dielectric-dependent PBE0 edges for the vibrating glass. The channel is two mirrored halves, whose backs are capped with hydrogen and face each other across a gap.", "check_against_measurements": {"summary": "Barriers for holes were compared with 18 photoemission values from three groups, mostly of simple oxides on GaN. A change of insulator within one group's values was 0.63 eV off, against 1.03 eV for predicting no change, but among the metal oxides alone it was hardly better than predicting no change. Barriers for electrons failed the same check (1.6 eV off, no better than no change), and oxynitrides, the interface's own dipole and the other properties are unchecked.", "properties": {"barrier for holes": {"bar": "missed, with an error in a change of 0.63 eV, where 0.5 was allowed and predicting no change gives 1.03", "least_change_taken_as_resolved": "0.65 eV"}}, "failed": {"barrier for electrons": "an error in a change of 1.63 eV, against a bar of 0.50 and 1.60 for predicting no change"}}, "known_limit": "Against 12 measured cases on GaN and SiC, ten of this method's conduction edges were within about 0.8 eV, as often high as low. MgO's was about 3 eV too low, and that of an oxide of Al and Ti 1.5 eV too high. So a change in the barrier for electrons between insulators was no better than predicting none.", "caveats": ["By our own rule, a cell is partly crystallised if its cations' strongest Bragg peak is over half a perfect crystal's. Glassy ones have 0.15 to 0.4 of it, and some lie between.", "The hybrid's gaps of these glasses can miss those of real films by about 2 eV either way. Silica's is 9.9 eV against a measured 8.9 (Afanas'ev and Stesmans, 2000), and MgO's barriers on GaN are 2.3 eV for holes and 0.1 for electrons, against a measured 1.2 and 2.8 (Supardan and colleagues, 2019)."], "against_photoemission": "This very pair wasn't compared. In the check's TiO₂ on GaN, the insulator's conduction edge over the channel's valence edge is 0.53 eV above one group's measured value, and the barrier for holes is 0.34 eV above one group's measured value. This design may miss by another amount.", "quench_ps": 13.8, "partly_crystallised": false, "strongest_bragg_peak_of_the_cations": 0.286, "barriers_ev": {"electrons": 0.38, "holes": 1.157}, "r2scan_gap_at_one_k_point_ev": 1.752, "largest_force_left_ev_angstrom": 0.718, "structure_from_learned_potential": {"lattice_angstrom": [[9.567, 5.524, 0.0], [-9.567, 5.524, 0.0], [0.0, 0.0, 45.955]], "sites_fractional": [["Ga", 0.9984, 0.4995, 0.6097], ["Ga", 0.1656, 0.835, 0.6113], ["Ga", 0.0007, 0.0, 0.6106], ["Ga", 0.1659, 0.3355, 0.6107], ["Ga", 0.3323, 0.6706, 0.6131], ["Ga", 0.333, 0.1683, 0.6103], ["Ga", 0.4987, 0.4981, 0.6115], ["Ga", 0.6672, 0.8323, 0.6084], ["Ga", 0.4998, 0.9997, 0.6115], ["Ga", 0.665, 0.3337, 0.6108], ["Ga", 0.8352, 0.6675, 0.6097], ["Ga", 0.8326, 0.162, 0.6086], ["N", 0.1648, 0.668, 0.597], ["N", 0.3325, 0.0005, 0.597], ["N", 0.1656, 0.1691, 0.5965], ["N", 0.3323, 0.5041, 0.5975], ["N", 0.4993, 0.8332, 0.5967], ["N", 0.4982, 0.3322, 0.5961], ["N", 0.6661, 0.663, 0.5967], ["N", 0.8355, 0.9986, 0.5947], ["N", 0.666, 0.1658, 0.5971], ["N", 0.8321, 0.4984, 0.596], ["N", 0.0018, 0.8354, 0.5959], ["N", 0.9991, 0.3337, 0.5965], ["Ga", 0.1669, 0.6673, 0.5546], ["Ga", 0.3331, 1.0, 0.5545], ["Ga", 0.1663, 0.1669, 0.5543], ["Ga", 0.3334, 0.5012, 0.5549], ["Ga", 0.4993, 0.8331, 0.5544], ["Ga", 0.4997, 0.3333, 0.5542], ["Ga", 0.6665, 0.6655, 0.5542], ["Ga", 0.8342, 0.9998, 0.5533], ["Ga", 0.6661, 0.1664, 0.5544], ["Ga", 0.8331, 0.4996, 0.554], ["Ga", 0.0007, 0.8339, 0.554], ["Ga", 0.0004, 0.3336, 0.554], ["N", 0.0, 0.5, 0.5401], ["N", 0.1667, 0.8333, 0.5401], ["N", 0.0, 0.0, 0.5401], ["N", 0.1667, 0.3333, 0.5401], ["N", 0.3333, 0.6667, 0.5401], ["N", 0.3333, 0.1667, 0.5401], ["N", 0.5, 0.5, 0.5401], ["N", 0.6667, 0.8333, 0.5401], ["N", 0.5, 0.0, 0.5401], ["N", 0.6667, 0.3333, 0.5401], ["N", 0.8333, 0.6667, 0.5401], ["N", 0.8333, 0.1667, 0.5401], ["Ga", 0.0, 0.5, 0.4975], ["Ga", 0.1667, 0.8333, 0.4975], ["Ga", 0.0, 0.0, 0.4975], ["Ga", 0.1667, 0.3333, 0.4975], ["Ga", 0.3333, 0.6667, 0.4975], ["Ga", 0.3333, 0.1667, 0.4975], ["Ga", 0.5, 0.5, 0.4975], ["Ga", 0.6667, 0.8333, 0.4975], ["Ga", 0.5, 0.0, 0.4975], ["Ga", 0.6667, 0.3333, 0.4975], ["Ga", 0.8333, 0.6667, 0.4975], ["Ga", 0.8333, 0.1667, 0.4975], ["N", 0.1667, 0.6667, 0.4836], ["N", 0.3333, 1.0, 0.4836], ["N", 0.1667, 0.1667, 0.4836], ["N", 0.3333, 0.5, 0.4836], ["N", 0.5, 0.8333, 0.4836], ["N", 0.5, 0.3333, 0.4836], ["N", 0.6667, 0.6667, 0.4836], ["N", 0.8333, 1.0, 0.4836], ["N", 0.6667, 0.1667, 0.4836], ["N", 0.8333, 0.5, 0.4836], ["N", 0.0, 0.8333, 0.4836], ["N", 1.0, 0.3333, 0.4836], ["Ga", 0.1667, 0.6667, 0.441], ["Ga", 0.3333, 1.0, 0.441], ["Ga", 0.1667, 0.1667, 0.441], ["Ga", 0.3333, 0.5, 0.441], ["Ga", 0.5, 0.8333, 0.441], ["Ga", 0.5, 0.3333, 0.441], ["Ga", 0.6667, 0.6667, 0.441], ["Ga", 0.8333, 1.0, 0.441], ["Ga", 0.6667, 0.1667, 0.441], ["Ga", 0.8333, 0.5, 0.441], ["Ga", 0.0, 0.8333, 0.441], ["Ga", 1.0, 0.3333, 0.441], ["N", 0.0, 0.5, 0.4271], ["N", 0.1667, 0.8333, 0.4271], ["N", 0.0, 0.0, 0.4271], ["N", 0.1667, 0.3333, 0.4271], ["N", 0.3333, 0.6667, 0.4271], ["N", 0.3333, 0.1667, 0.4271], ["N", 0.5, 0.5, 0.4271], ["N", 0.6667, 0.8333, 0.4271], ["N", 0.5, 0.0, 0.4271], ["N", 0.6667, 0.3333, 0.4271], ["N", 0.8333, 0.6667, 0.4271], ["N", 0.8333, 0.1667, 0.4271], ["Ga", 0.0, 0.5, 0.3845], ["Ga", 0.1667, 0.8333, 0.3845], ["Ga", 0.0, 0.0, 0.3845], ["Ga", 0.1667, 0.3333, 0.3845], ["Ga", 0.3333, 0.6667, 0.3845], ["Ga", 0.3333, 0.1667, 0.3845], ["Ga", 0.5, 0.5, 0.3845], ["Ga", 0.6667, 0.8333, 0.3845], ["Ga", 0.5, 0.0, 0.3845], ["Ga", 0.6667, 0.3333, 0.3845], ["Ga", 0.8333, 0.6667, 0.3845], ["Ga", 0.8333, 0.1667, 0.3845], ["N", 0.1667, 0.6667, 0.3706], ["N", 0.3333, 1.0, 0.3706], ["N", 0.1667, 0.1667, 0.3706], ["N", 0.3333, 0.5, 0.3706], ["N", 0.5, 0.8333, 0.3706], ["N", 0.5, 0.3333, 0.3706], ["N", 0.6667, 0.6667, 0.3706], ["N", 0.8333, 1.0, 0.3706], ["N", 0.6667, 0.1667, 0.3706], ["N", 0.8333, 0.5, 0.3706], ["N", 0.0, 0.8333, 0.3706], ["N", 1.0, 0.3333, 0.3706], ["H", 0.3333, 1.0, 0.3484], ["H", 0.1667, 0.1667, 0.3484], ["H", 0.3333, 0.5, 0.3484], ["H", 0.5, 0.8333, 0.3484], ["H", 0.6667, 0.6667, 0.3484], ["H", 0.6667, 0.1667, 0.3484], ["H", 0.8333, 0.5, 0.3484], ["H", 0.0, 0.8333, 0.3484], ["H", 1.0, 0.3333, 0.3484], ["Ga", 0.0015, 0.5029, 0.9995], ["Ga", 0.1644, 0.838, 0.0009], ["Ga", 0.998, 0.0014, 0.9982], ["Ga", 0.1703, 0.3387, 0.9994], ["Ga", 0.3349, 0.6693, 0.0015], ["Ga", 0.3354, 0.1687, 0.9984], ["Ga", 0.5011, 0.5048, 0.9987], ["Ga", 0.6673, 0.8367, 0.0003], ["Ga", 0.5012, 0.0005, 0.002], ["Ga", 0.6679, 0.3357, 0.0001], ["Ga", 0.8327, 0.6703, 0.9994], ["Ga", 0.8334, 0.1673, 0.9992], ["N", 0.1674, 0.6711, 0.0139], ["N", 0.3333, 0.0018, 0.0146], ["N", 0.1671, 0.1679, 0.0123], ["N", 0.3355, 0.5033, 0.015], ["N", 0.5016, 0.8351, 0.0154], ["N", 0.5004, 0.338, 0.0136], ["N", 0.667, 0.6698, 0.014], ["N", 0.8341, 0.002, 0.0144], ["N", 0.6697, 0.1692, 0.0147], ["N", 0.8343, 0.5036, 0.0134], ["N", 0.9961, 0.8358, 0.0149], ["N", 0.0009, 0.3349, 0.0133], ["Ga", 0.1668, 0.6674, 0.0562], ["Ga", 0.3332, 0.0005, 0.0565], ["Ga", 0.1666, 0.1663, 0.0553], ["Ga", 0.3342, 0.5002, 0.0565], ["Ga", 0.5007, 0.8335, 0.057], ["Ga", 0.4998, 0.3341, 0.0558], ["Ga", 0.6666, 0.6669, 0.056], ["Ga", 0.8338, 0.0002, 0.0561], ["Ga", 0.6677, 0.1672, 0.0565], ["Ga", 0.8335, 0.5008, 0.0559], ["Ga", 0.9988, 0.8337, 0.0564], ["Ga", 0.0001, 0.3333, 0.0558], ["N", 0.0, 0.5, 0.0704], ["N", 0.1667, 0.8333, 0.0704], ["N", 0.0, 0.0, 0.0704], ["N", 0.1667, 0.3333, 0.0704], ["N", 0.3333, 0.6667, 0.0704], ["N", 0.3333, 0.1667, 0.0704], ["N", 0.5, 0.5, 0.0704], ["N", 0.6667, 0.8333, 0.0704], ["N", 0.5, 0.0, 0.0704], ["N", 0.6667, 0.3333, 0.0704], ["N", 0.8333, 0.6667, 0.0704], ["N", 0.8333, 0.1667, 0.0704], ["Ga", 0.0, 0.5, 0.113], ["Ga", 0.1667, 0.8333, 0.113], ["Ga", 0.0, 0.0, 0.113], ["Ga", 0.1667, 0.3333, 0.113], ["Ga", 0.3333, 0.6667, 0.113], ["Ga", 0.3333, 0.1667, 0.113], ["Ga", 0.5, 0.5, 0.113], ["Ga", 0.6667, 0.8333, 0.113], ["Ga", 0.5, 0.0, 0.113], ["Ga", 0.6667, 0.3333, 0.113], ["Ga", 0.8333, 0.6667, 0.113], ["Ga", 0.8333, 0.1667, 0.113], ["N", 0.1667, 0.6667, 0.127], ["N", 0.3333, 1.0, 0.127], ["N", 0.1667, 0.1667, 0.127], ["N", 0.3333, 0.5, 0.127], ["N", 0.5, 0.8333, 0.127], ["N", 0.5, 0.3333, 0.127], ["N", 0.6667, 0.6667, 0.127], ["N", 0.8333, 1.0, 0.127], ["N", 0.6667, 0.1667, 0.127], ["N", 0.8333, 0.5, 0.127], ["N", 0.0, 0.8333, 0.127], ["N", 1.0, 0.3333, 0.127], ["Ga", 0.1667, 0.6667, 0.1695], ["Ga", 0.3333, 1.0, 0.1695], ["Ga", 0.1667, 0.1667, 0.1695], ["Ga", 0.3333, 0.5, 0.1695], ["Ga", 0.5, 0.8333, 0.1695], ["Ga", 0.5, 0.3333, 0.1695], ["Ga", 0.6667, 0.6667, 0.1695], ["Ga", 0.8333, 1.0, 0.1695], ["Ga", 0.6667, 0.1667, 0.1695], ["Ga", 0.8333, 0.5, 0.1695], ["Ga", 0.0, 0.8333, 0.1695], ["Ga", 1.0, 0.3333, 0.1695], ["N", 0.0, 0.5, 0.1835], ["N", 0.1667, 0.8333, 0.1835], ["N", 0.0, 0.0, 0.1835], ["N", 0.1667, 0.3333, 0.1835], ["N", 0.3333, 0.6667, 0.1835], ["N", 0.3333, 0.1667, 0.1835], ["N", 0.5, 0.5, 0.1835], ["N", 0.6667, 0.8333, 0.1835], ["N", 0.5, 0.0, 0.1835], ["N", 0.6667, 0.3333, 0.1835], ["N", 0.8333, 0.6667, 0.1835], ["N", 0.8333, 0.1667, 0.1835], ["Ga", 0.0, 0.5, 0.2261], ["Ga", 0.1667, 0.8333, 0.2261], ["Ga", 0.0, 0.0, 0.2261], ["Ga", 0.1667, 0.3333, 0.2261], ["Ga", 0.3333, 0.6667, 0.2261], ["Ga", 0.3333, 0.1667, 0.2261], ["Ga", 0.5, 0.5, 0.2261], ["Ga", 0.6667, 0.8333, 0.2261], ["Ga", 0.5, 0.0, 0.2261], ["Ga", 0.6667, 0.3333, 0.2261], ["Ga", 0.8333, 0.6667, 0.2261], ["Ga", 0.8333, 0.1667, 0.2261], ["N", 0.1667, 0.6667, 0.24], ["N", 0.3333, 1.0, 0.24], ["N", 0.1667, 0.1667, 0.24], ["N", 0.3333, 0.5, 0.24], ["N", 0.5, 0.8333, 0.24], ["N", 0.5, 0.3333, 0.24], ["N", 0.6667, 0.6667, 0.24], ["N", 0.8333, 1.0, 0.24], ["N", 0.6667, 0.1667, 0.24], ["N", 0.8333, 0.5, 0.24], ["N", 0.0, 0.8333, 0.24], ["N", 1.0, 0.3333, 0.24], ["H", 0.3333, 1.0, 0.2622], ["H", 0.1667, 0.1667, 0.2622], ["H", 0.3333, 0.5, 0.2622], ["H", 0.5, 0.8333, 0.2622], ["H", 0.6667, 0.6667, 0.2622], ["H", 0.6667, 0.1667, 0.2622], ["H", 0.8333, 0.5, 0.2622], ["H", 0.0, 0.8333, 0.2622], ["H", 1.0, 0.3333, 0.2622], ["O", 0.3452, 0.4027, 0.9074], ["Ti", 0.49, 0.8278, 0.9372], ["O", 0.8659, 0.5377, 0.6959], ["O", 0.5785, 0.3403, 0.7129], ["O", 0.1645, 0.3436, 0.6519], ["O", 0.2771, 0.6776, 0.8143], ["O", 0.8009, 0.794, 0.7968], ["O", 0.3655, 0.1627, 0.9597], ["O", 0.8361, 0.2046, 0.7972], ["O", 0.1746, 0.1952, 0.8668], ["O", 0.3498, 0.4666, 0.7065], ["O", 0.158, 0.3636, 0.8043], ["Ti", 0.8673, 0.2432, 0.8794], ["Ti", 0.0408, 0.5364, 0.9228], ["O", 0.639, 0.975, 0.9142], ["O", 0.9456, 0.9316, 0.8553], ["O", 0.2149, 0.3823, 0.9613], ["O", 0.9204, 0.117, 0.8994], ["Sn", 0.1304, 0.7111, 0.7899], ["Ti", 0.8381, 0.9834, 0.6684], ["O", 0.9057, 0.9655, 0.7493], ["Ti", 0.0481, 0.0863, 0.7236], ["O", 0.3612, 0.6869, 0.9619], ["Ti", 0.3068, 0.6809, 0.8558], ["O", 0.7279, 0.64, 0.85], ["O", 0.6714, 0.5433, 0.9075], ["Ti", 0.6685, 0.4853, 0.8688], ["Ti", 0.8529, 0.3881, 0.8222], ["Sn", 0.7391, 0.8268, 0.8418], ["O", 0.7381, 0.9287, 0.702], ["Ti", 0.7113, 0.3606, 0.6866], ["O", 0.2898, 0.9685, 0.6993], ["Ti", 0.3417, 0.022, 0.8272], ["O", 0.0794, 0.2443, 0.7503], ["O", 0.1046, 0.7047, 0.7082], ["O", 0.7642, 0.4007, 0.8545], ["O", 0.0243, 0.0709, 0.8011], ["O", 0.0412, 0.7069, 0.9159], ["O", 0.5003, 0.5907, 0.8044], ["Ti", 0.3615, 0.8576, 0.6738], ["O", 0.1824, 0.8785, 0.8148], ["O", 0.0145, 0.7766, 0.7638], ["O", 0.9031, 0.3779, 0.9056], ["O", 0.3497, 0.3433, 0.7594], ["Sn", 0.3338, 0.3456, 0.6731], ["O", 0.6904, 0.1197, 0.8652], ["O", 0.0049, 0.9885, 0.6511], ["O", 0.8843, 0.6743, 0.6479], ["O", 0.3597, 0.8667, 0.9147], ["O", 0.6685, 0.5418, 0.7599], ["Ti", 0.6657, 0.6641, 0.9319], ["Ti", 0.9725, 0.9119, 0.7782], ["O", 0.5317, 0.1562, 0.9058], ["Ti", 0.6371, 0.6677, 0.7771], ["O", 0.3328, 0.1673, 0.8104], ["O", 0.6401, 0.0431, 0.7536], ["Ti", 0.6501, 0.3748, 0.7507], ["Ti", 0.0081, 0.2153, 0.7891], ["O", 0.822, 0.8376, 0.9167], ["O", 0.5042, 0.9967, 0.9621], ["O", 0.5009, 0.1897, 0.7626], ["Ti", 0.0009, 0.6502, 0.6695], ["Ti", 0.3148, 0.5363, 0.8024], ["O", 0.0053, 0.4959, 0.651], ["Ti", 0.535, 0.0135, 0.8855], ["O", 0.8025, 0.2678, 0.6903], ["Ti", 0.3318, 0.51, 0.9363], ["O", 0.4536, 0.8466, 0.7057], ["Ti", 0.3358, 0.1849, 0.7712], ["Ti", 0.2501, 0.4187, 0.7385], ["O", 0.1211, 0.8572, 0.9634], ["Ti", 0.9889, 0.8331, 0.9384], ["Ti", 0.9924, 0.5169, 0.7276], ["O", 0.5932, 0.7607, 0.7517], ["O", 0.8131, 0.3905, 0.7418], ["O", 0.0862, 0.4346, 0.7109], ["O", 0.2071, 0.5481, 0.9144], ["O", 0.3165, 0.5174, 0.8507], ["O", 0.9563, 0.3232, 0.8473], ["O", 0.1153, 0.9567, 0.9057], ["O", 0.2722, 0.8435, 0.7583], ["O", 0.864, 0.1484, 0.6476], ["O", 0.225, 0.1797, 0.7], ["Ti", 0.5139, 0.1598, 0.9448], ["O", 0.4867, 0.4875, 0.6506], ["O", 0.5097, 0.6904, 0.9178], ["Ti", 0.1766, 0.0119, 0.676], ["O", 0.3076, 0.1685, 0.6502], ["O", 0.9669, 0.9857, 0.958], ["O", 0.9759, 0.1467, 0.6961], ["O", 0.3215, 0.7062, 0.6516], ["O", 0.0744, 0.5562, 0.7612], ["O", 0.166, 0.8407, 0.6531], ["Ti", 0.3256, 0.3692, 0.8697], ["Ti", 0.1729, 0.8699, 0.7325], ["O", 0.5013, 0.0352, 0.8113], ["O", 0.9744, 0.5614, 0.8139], ["O", 0.7039, 0.8556, 0.6468], ["O", 0.515, 0.5406, 0.9593], ["O", 0.6599, 0.3061, 0.9612], ["O", 0.012, 0.5138, 0.9605], ["O", 0.484, 0.375, 0.8592], ["O", 0.8389, 0.1385, 0.9599], ["O", 0.6624, 0.8514, 0.9598], ["O", 0.7019, 0.3305, 0.7944], ["Sn", 0.9901, 0.3169, 0.6748], ["O", 0.4626, 0.8321, 0.8635], ["Ti", 0.8163, 0.0044, 0.9357], ["Ti", 0.2099, 0.8515, 0.8949], ["Ti", 0.033, 0.0425, 0.8836], ["O", 0.6583, 0.3453, 0.6497], ["O", 0.3109, 0.5625, 0.7632], ["O", 0.1694, 0.7085, 0.8695], ["O", 0.1748, 0.0406, 0.7536], ["Ti", 0.6379, 0.1403, 0.7852], ["O", 0.0383, 0.9265, 0.7041], ["Ti", 0.6057, 0.8994, 0.7282], ["O", 0.4826, 0.9941, 0.6511], ["O", 0.8232, 0.6873, 0.9591], ["O", 0.3414, 0.9944, 0.8671]]}, "structure_after_r2scan": {"lattice_angstrom": [[9.567, 5.524, 0.0], [-9.567, 5.524, 0.0], [0.0, 0.0, 45.955]], "sites_fractional": [["Ga", 0.9993, 0.4996, 0.6095], ["Ga", 0.1667, 0.8349, 0.6109], ["Ga", 0.0023, 0.0004, 0.6098], ["Ga", 0.166, 0.3357, 0.6109], ["Ga", 0.3334, 0.671, 0.6126], ["Ga", 0.3336, 0.1681, 0.6102], ["Ga", 0.4981, 0.4977, 0.6121], ["Ga", 0.6684, 0.8323, 0.6082], ["Ga", 0.5008, 0.0005, 0.6107], ["Ga", 0.666, 0.3341, 0.6106], ["Ga", 0.8361, 0.6672, 0.6096], ["Ga", 0.8336, 0.1626, 0.6081], ["N", 0.1656, 0.6681, 0.597], ["N", 0.333, 0.0008, 0.5969], ["N", 0.167, 0.1702, 0.5966], ["N", 0.3327, 0.5038, 0.5977], ["N", 0.5008, 0.8338, 0.5966], ["N", 0.499, 0.3327, 0.5965], ["N", 0.6661, 0.662, 0.5971], ["N", 0.8368, 0.9991, 0.5946], ["N", 0.6675, 0.1669, 0.597], ["N", 0.8333, 0.4988, 0.5961], ["N", 0.0024, 0.8351, 0.5959], ["N", 0.0002, 0.3341, 0.5965], ["Ga", 0.167, 0.6673, 0.5544], ["Ga", 0.333, 0.0001, 0.5543], ["Ga", 0.1666, 0.1673, 0.5542], ["Ga", 0.3335, 0.5011, 0.5549], ["Ga", 0.4994, 0.8331, 0.5542], ["Ga", 0.4998, 0.3335, 0.5543], ["Ga", 0.6663, 0.6652, 0.5543], ["Ga", 0.8343, 0.9998, 0.5531], ["Ga", 0.6663, 0.1667, 0.5542], ["Ga", 0.8333, 0.4997, 0.5539], ["Ga", 0.0007, 0.8338, 0.5539], ["Ga", 0.0007, 0.3338, 0.5539], ["N", 0.0, 0.5, 0.5401], ["N", 0.1667, 0.8333, 0.5401], ["N", 0.0, 0.0, 0.5401], ["N", 0.1667, 0.3333, 0.5401], ["N", 0.3333, 0.6667, 0.5401], ["N", 0.3333, 0.1667, 0.5401], ["N", 0.5, 0.5, 0.5401], ["N", 0.6667, 0.8333, 0.5401], ["N", 0.5, 0.0, 0.5401], ["N", 0.6667, 0.3333, 0.5401], ["N", 0.8333, 0.6667, 0.5401], ["N", 0.8333, 0.1667, 0.5401], ["Ga", 0.0, 0.5, 0.4975], ["Ga", 0.1667, 0.8333, 0.4975], ["Ga", 0.0, 0.0, 0.4975], ["Ga", 0.1667, 0.3333, 0.4975], ["Ga", 0.3333, 0.6667, 0.4975], ["Ga", 0.3333, 0.1667, 0.4975], ["Ga", 0.5, 0.5, 0.4975], ["Ga", 0.6667, 0.8333, 0.4975], ["Ga", 0.5, 0.0, 0.4975], ["Ga", 0.6667, 0.3333, 0.4975], ["Ga", 0.8333, 0.6667, 0.4975], ["Ga", 0.8333, 0.1667, 0.4975], ["N", 0.1667, 0.6667, 0.4836], ["N", 0.3333, 1.0, 0.4836], ["N", 0.1667, 0.1667, 0.4836], ["N", 0.3333, 0.5, 0.4836], ["N", 0.5, 0.8333, 0.4836], ["N", 0.5, 0.3333, 0.4836], ["N", 0.6667, 0.6667, 0.4836], ["N", 0.8333, 1.0, 0.4836], ["N", 0.6667, 0.1667, 0.4836], ["N", 0.8333, 0.5, 0.4836], ["N", 0.0, 0.8333, 0.4836], ["N", 1.0, 0.3333, 0.4836], ["Ga", 0.1667, 0.6667, 0.441], ["Ga", 0.3333, 1.0, 0.441], ["Ga", 0.1667, 0.1667, 0.441], ["Ga", 0.3333, 0.5, 0.441], ["Ga", 0.5, 0.8333, 0.441], ["Ga", 0.5, 0.3333, 0.441], ["Ga", 0.6667, 0.6667, 0.441], ["Ga", 0.8333, 1.0, 0.441], ["Ga", 0.6667, 0.1667, 0.441], ["Ga", 0.8333, 0.5, 0.441], ["Ga", 0.0, 0.8333, 0.441], ["Ga", 1.0, 0.3333, 0.441], ["N", 0.0, 0.5, 0.4271], ["N", 0.1667, 0.8333, 0.4271], ["N", 0.0, 0.0, 0.4271], ["N", 0.1667, 0.3333, 0.4271], ["N", 0.3333, 0.6667, 0.4271], ["N", 0.3333, 0.1667, 0.4271], ["N", 0.5, 0.5, 0.4271], ["N", 0.6667, 0.8333, 0.4271], ["N", 0.5, 0.0, 0.4271], ["N", 0.6667, 0.3333, 0.4271], ["N", 0.8333, 0.6667, 0.4271], ["N", 0.8333, 0.1667, 0.4271], ["Ga", 0.0, 0.5, 0.3845], ["Ga", 0.1667, 0.8333, 0.3845], ["Ga", 0.0, 0.0, 0.3845], ["Ga", 0.1667, 0.3333, 0.3845], ["Ga", 0.3333, 0.6667, 0.3845], ["Ga", 0.3333, 0.1667, 0.3845], ["Ga", 0.5, 0.5, 0.3845], ["Ga", 0.6667, 0.8333, 0.3845], ["Ga", 0.5, 0.0, 0.3845], ["Ga", 0.6667, 0.3333, 0.3845], ["Ga", 0.8333, 0.6667, 0.3845], ["Ga", 0.8333, 0.1667, 0.3845], ["N", 0.1667, 0.6667, 0.3706], ["N", 0.3333, 1.0, 0.3706], ["N", 0.1667, 0.1667, 0.3706], ["N", 0.3333, 0.5, 0.3706], ["N", 0.5, 0.8333, 0.3706], ["N", 0.5, 0.3333, 0.3706], ["N", 0.6667, 0.6667, 0.3706], ["N", 0.8333, 1.0, 0.3706], ["N", 0.6667, 0.1667, 0.3706], ["N", 0.8333, 0.5, 0.3706], ["N", 0.0, 0.8333, 0.3706], ["N", 1.0, 0.3333, 0.3706], ["H", 0.3333, 1.0, 0.3484], ["H", 0.1667, 0.1667, 0.3484], ["H", 0.3333, 0.5, 0.3484], ["H", 0.5, 0.8333, 0.3484], ["H", 0.6667, 0.6667, 0.3484], ["H", 0.6667, 0.1667, 0.3484], ["H", 0.8333, 0.5, 0.3484], ["H", 0.0, 0.8333, 0.3484], ["H", 1.0, 0.3333, 0.3484], ["Ga", 0.0039, 0.5025, 0.9997], ["Ga", 0.1662, 0.8383, 0.0004], ["Ga", 0.9997, 0.0013, 0.9988], ["Ga", 0.1718, 0.3391, 0.9994], ["Ga", 0.3361, 0.669, 0.001], ["Ga", 0.3375, 0.1689, 0.9988], ["Ga", 0.5026, 0.5045, 0.9989], ["Ga", 0.669, 0.8362, 0.0009], ["Ga", 0.5016, 0.9993, 0.0019], ["Ga", 0.6697, 0.3352, 0.0009], ["Ga", 0.8346, 0.6698, 0.9994], ["Ga", 0.8351, 0.1675, 0.9999], ["N", 0.1695, 0.6716, 0.0135], ["N", 0.3345, 0.0016, 0.0143], ["N", 0.1687, 0.1683, 0.012], ["N", 0.3372, 0.5035, 0.0146], ["N", 0.5028, 0.8343, 0.015], ["N", 0.5022, 0.338, 0.0135], ["N", 0.6688, 0.6691, 0.0138], ["N", 0.8357, 0.0015, 0.0143], ["N", 0.6698, 0.1675, 0.0147], ["N", 0.837, 0.5039, 0.0131], ["N", 0.9982, 0.8356, 0.0144], ["N", 0.0026, 0.3347, 0.0133], ["Ga", 0.1672, 0.6676, 0.0562], ["Ga", 0.3332, 0.0002, 0.0565], ["Ga", 0.1668, 0.1666, 0.0555], ["Ga", 0.3342, 0.5003, 0.0565], ["Ga", 0.5005, 0.8334, 0.057], ["Ga", 0.4999, 0.3341, 0.056], ["Ga", 0.6668, 0.6667, 0.0562], ["Ga", 0.8339, 0.0001, 0.0564], ["Ga", 0.6675, 0.1667, 0.0567], ["Ga", 0.834, 0.501, 0.0561], ["Ga", 0.9993, 0.8337, 0.0564], ["Ga", 0.0004, 0.3333, 0.056], ["N", 0.0, 0.5, 0.0704], ["N", 0.1667, 0.8333, 0.0704], ["N", 0.0, 0.0, 0.0704], ["N", 0.1667, 0.3333, 0.0704], ["N", 0.3333, 0.6667, 0.0704], ["N", 0.3333, 0.1667, 0.0704], ["N", 0.5, 0.5, 0.0704], ["N", 0.6667, 0.8333, 0.0704], ["N", 0.5, 0.0, 0.0704], ["N", 0.6667, 0.3333, 0.0704], ["N", 0.8333, 0.6667, 0.0704], ["N", 0.8333, 0.1667, 0.0704], ["Ga", 0.0, 0.5, 0.113], ["Ga", 0.1667, 0.8333, 0.113], ["Ga", 0.0, 0.0, 0.113], ["Ga", 0.1667, 0.3333, 0.113], ["Ga", 0.3333, 0.6667, 0.113], ["Ga", 0.3333, 0.1667, 0.113], ["Ga", 0.5, 0.5, 0.113], ["Ga", 0.6667, 0.8333, 0.113], ["Ga", 0.5, 0.0, 0.113], ["Ga", 0.6667, 0.3333, 0.113], ["Ga", 0.8333, 0.6667, 0.113], ["Ga", 0.8333, 0.1667, 0.113], ["N", 0.1667, 0.6667, 0.127], ["N", 0.3333, 1.0, 0.127], ["N", 0.1667, 0.1667, 0.127], ["N", 0.3333, 0.5, 0.127], ["N", 0.5, 0.8333, 0.127], ["N", 0.5, 0.3333, 0.127], ["N", 0.6667, 0.6667, 0.127], ["N", 0.8333, 1.0, 0.127], ["N", 0.6667, 0.1667, 0.127], ["N", 0.8333, 0.5, 0.127], ["N", 0.0, 0.8333, 0.127], ["N", 1.0, 0.3333, 0.127], ["Ga", 0.1667, 0.6667, 0.1695], ["Ga", 0.3333, 1.0, 0.1695], ["Ga", 0.1667, 0.1667, 0.1695], ["Ga", 0.3333, 0.5, 0.1695], ["Ga", 0.5, 0.8333, 0.1695], ["Ga", 0.5, 0.3333, 0.1695], ["Ga", 0.6667, 0.6667, 0.1695], ["Ga", 0.8333, 1.0, 0.1695], ["Ga", 0.6667, 0.1667, 0.1695], ["Ga", 0.8333, 0.5, 0.1695], ["Ga", 0.0, 0.8333, 0.1695], ["Ga", 1.0, 0.3333, 0.1695], ["N", 0.0, 0.5, 0.1835], ["N", 0.1667, 0.8333, 0.1835], ["N", 0.0, 0.0, 0.1835], ["N", 0.1667, 0.3333, 0.1835], ["N", 0.3333, 0.6667, 0.1835], ["N", 0.3333, 0.1667, 0.1835], ["N", 0.5, 0.5, 0.1835], ["N", 0.6667, 0.8333, 0.1835], ["N", 0.5, 0.0, 0.1835], ["N", 0.6667, 0.3333, 0.1835], ["N", 0.8333, 0.6667, 0.1835], ["N", 0.8333, 0.1667, 0.1835], ["Ga", 0.0, 0.5, 0.2261], ["Ga", 0.1667, 0.8333, 0.2261], ["Ga", 0.0, 0.0, 0.2261], ["Ga", 0.1667, 0.3333, 0.2261], ["Ga", 0.3333, 0.6667, 0.2261], ["Ga", 0.3333, 0.1667, 0.2261], ["Ga", 0.5, 0.5, 0.2261], ["Ga", 0.6667, 0.8333, 0.2261], ["Ga", 0.5, 0.0, 0.2261], ["Ga", 0.6667, 0.3333, 0.2261], ["Ga", 0.8333, 0.6667, 0.2261], ["Ga", 0.8333, 0.1667, 0.2261], ["N", 0.1667, 0.6667, 0.24], ["N", 0.3333, 1.0, 0.24], ["N", 0.1667, 0.1667, 0.24], ["N", 0.3333, 0.5, 0.24], ["N", 0.5, 0.8333, 0.24], ["N", 0.5, 0.3333, 0.24], ["N", 0.6667, 0.6667, 0.24], ["N", 0.8333, 1.0, 0.24], ["N", 0.6667, 0.1667, 0.24], ["N", 0.8333, 0.5, 0.24], ["N", 0.0, 0.8333, 0.24], ["N", 1.0, 0.3333, 0.24], ["H", 0.3333, 1.0, 0.2622], ["H", 0.1667, 0.1667, 0.2622], ["H", 0.3333, 0.5, 0.2622], ["H", 0.5, 0.8333, 0.2622], ["H", 0.6667, 0.6667, 0.2622], ["H", 0.6667, 0.1667, 0.2622], ["H", 0.8333, 0.5, 0.2622], ["H", 0.0, 0.8333, 0.2622], ["H", 1.0, 0.3333, 0.2622], ["O", 0.3337, 0.3801, 0.9078], ["Ti", 0.4979, 0.8238, 0.9374], ["O", 0.8682, 0.5336, 0.696], ["O", 0.5842, 0.3528, 0.7142], ["O", 0.1614, 0.3438, 0.6525], ["O", 0.2773, 0.6637, 0.8193], ["O", 0.7656, 0.7973, 0.7975], ["O", 0.3702, 0.1625, 0.9598], ["O", 0.8408, 0.2035, 0.7969], ["O", 0.1457, 0.16, 0.8668], ["O", 0.3417, 0.4564, 0.7097], ["O", 0.1597, 0.3608, 0.8038], ["Ti", 0.8729, 0.2353, 0.8798], ["Ti", 0.0544, 0.5262, 0.9231], ["O", 0.6471, 0.9754, 0.9152], ["O", 0.8694, 0.9177, 0.8535], ["O", 0.2139, 0.3814, 0.9607], ["O", 0.9239, 0.1101, 0.901], ["Sn", 0.1299, 0.7075, 0.7908], ["Ti", 0.843, 0.9858, 0.6672], ["O", 0.9025, 0.9611, 0.749], ["Ti", 0.0489, 0.0838, 0.7234], ["O", 0.3644, 0.6821, 0.961], ["Ti", 0.3291, 0.6671, 0.8618], ["O", 0.6967, 0.6179, 0.8529], ["O", 0.6687, 0.5299, 0.9092], ["Ti", 0.6513, 0.4615, 0.8715], ["Ti", 0.8521, 0.3833, 0.8238], ["Sn", 0.679, 0.7761, 0.84], ["O", 0.7444, 0.9354, 0.7007], ["Ti", 0.7102, 0.3609, 0.6867], ["O", 0.2893, 0.9669, 0.6995], ["Ti", 0.3573, 0.0133, 0.8266], ["O", 0.0838, 0.2438, 0.7507], ["O", 0.1011, 0.7052, 0.7098], ["O", 0.7625, 0.3993, 0.8563], ["O", 0.0194, 0.0612, 0.8015], ["O", 0.0615, 0.6973, 0.9154], ["O", 0.5168, 0.6326, 0.8132], ["Ti", 0.3631, 0.8609, 0.6724], ["O", 0.1925, 0.8676, 0.8177], ["O", 0.0072, 0.7731, 0.7678], ["O", 0.9115, 0.3699, 0.9061], ["O", 0.3535, 0.3334, 0.7613], ["Sn", 0.3276, 0.3449, 0.6738], ["O", 0.6959, 0.1167, 0.865], ["O", 0.0109, 0.9918, 0.6507], ["O", 0.8866, 0.6744, 0.6481], ["O", 0.3758, 0.8554, 0.9104], ["O", 0.6502, 0.5425, 0.7633], ["Ti", 0.6695, 0.6605, 0.9322], ["Ti", 0.949, 0.8986, 0.7794], ["O", 0.5464, 0.1647, 0.9063], ["Ti", 0.6008, 0.6635, 0.7753], ["O", 0.3382, 0.1546, 0.8104], ["O", 0.6567, 0.0604, 0.7508], ["Ti", 0.6491, 0.3823, 0.7517], ["Ti", 0.0091, 0.209, 0.7891], ["O", 0.8262, 0.8361, 0.9154], ["O", 0.5028, 0.9922, 0.9615], ["O", 0.5102, 0.1917, 0.7617], ["Ti", 0.0005, 0.6488, 0.6697], ["Ti", 0.3162, 0.5323, 0.8077], ["O", 0.0058, 0.4964, 0.6511], ["Ti", 0.543, 0.0238, 0.8872], ["O", 0.7957, 0.2626, 0.6913], ["Ti", 0.3373, 0.5032, 0.9364], ["O", 0.4558, 0.8552, 0.705], ["Ti", 0.3388, 0.1717, 0.7713], ["Ti", 0.2595, 0.4167, 0.7434], ["O", 0.1282, 0.8557, 0.962], ["Ti", 0.9926, 0.8364, 0.9387], ["Ti", 0.9995, 0.5225, 0.7291], ["O", 0.598, 0.773, 0.7483], ["O", 0.8197, 0.4107, 0.7452], ["O", 0.0773, 0.4341, 0.7107], ["O", 0.2244, 0.5493, 0.9108], ["O", 0.3138, 0.4956, 0.8529], ["O", 0.9579, 0.3191, 0.8477], ["O", 0.0967, 0.9301, 0.9009], ["O", 0.2706, 0.8461, 0.7596], ["O", 0.8645, 0.1498, 0.6474], ["O", 0.2256, 0.1765, 0.7], ["Ti", 0.5197, 0.1612, 0.9461], ["O", 0.4817, 0.4845, 0.6515], ["O", 0.5156, 0.6852, 0.917], ["Ti", 0.1767, 0.0111, 0.6749], ["O", 0.3075, 0.1672, 0.6505], ["O", 0.9712, 0.9815, 0.958], ["O", 0.98, 0.1496, 0.6963], ["O", 0.3251, 0.7084, 0.6513], ["O", 0.1009, 0.5599, 0.7617], ["O", 0.1697, 0.842, 0.653], ["Ti", 0.3064, 0.3326, 0.8713], ["Ti", 0.1771, 0.8752, 0.7323], ["O", 0.5098, 0.0215, 0.8087], ["O", 0.9743, 0.5544, 0.8139], ["O", 0.7086, 0.8552, 0.6466], ["O", 0.5153, 0.5355, 0.9588], ["O", 0.6652, 0.3061, 0.9618], ["O", 0.0262, 0.5094, 0.9605], ["O", 0.4676, 0.34, 0.8618], ["O", 0.8402, 0.1368, 0.9605], ["O", 0.6665, 0.8442, 0.9598], ["O", 0.702, 0.326, 0.7969], ["Sn", 0.9846, 0.3159, 0.6751], ["O", 0.5156, 0.8035, 0.8585], ["Ti", 0.8182, 0.0037, 0.9367], ["Ti", 0.2115, 0.8362, 0.8944], ["Ti", 0.9942, 0.0067, 0.8819], ["O", 0.6622, 0.3485, 0.6498], ["O", 0.3577, 0.5682, 0.7682], ["O", 0.1925, 0.7093, 0.8677], ["O", 0.1757, 0.0378, 0.7529], ["Ti", 0.6475, 0.1431, 0.7841], ["O", 0.0389, 0.9255, 0.7041], ["Ti", 0.6121, 0.9144, 0.7257], ["O", 0.4845, 0.9987, 0.6504], ["O", 0.8286, 0.6872, 0.9585], ["O", 0.3698, 0.9898, 0.8662]]}, "definitions": "The barrier for holes is the channel's valence edge less the insulator's, and that for electrons is the insulator's conduction edge less the channel's. By our own rule, the glass's valence edge passes over one filled level for every 20 anions, which in oxides usually puts it 0.2 to 0.7 eV under the highest, and with nitrogen can put it further. Its conduction edge passes over up to as many empty levels that are spread over fewer than ten atoms.", "run_times": ["r²SCAN and HSE06 on the channel's crystal (4 atoms): 11 s on 16 vCPUs (Intel Xeon).", "melt, quench and vibrations of the glass with PET-MAD, 6 runs (105 atoms): 926 to 996 s each on 4 vCPUs (Intel Xeon).", "r²SCAN relaxation of the glass in the DFT code, 6 runs (105 atoms): 192 to 433 s each on 16 vCPUs (AMD EPYC).", "levels of the glass in the DFT code, once with HSE06 and twice with dielectric-dependent PBE0, 6 runs (105 atoms): 382 to 717 s each on 16 vCPUs (AMD EPYC, Intel Xeon).", "melt and quench of the insulator on the channel with PET-MAD, 10 runs (288 atoms): 1,511 to 2,549 s each on 16 vCPUs (AMD EPYC).", "r²SCAN relaxation of the stack in the DFT code, 10 runs (378 atoms): 548 to 1,184 s each on 16 vCPUs (Intel Xeon)."]}